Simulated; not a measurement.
{"material": "amorphous SiO₂/largely crystalline HfO₂ with an oxide layer of 75% Al and 25% Po", "family": "dipole layers between amorphous silica and largely crystalline hafnia", "design": {"dopant": "Po", "codopant": "Al", "share": 75}, "added_cations_1e14_per_cm2": {"Al": 5.44, "Po": 1.81}, "method": "Learned potentials made this structure. NEP89 quenched the two films, and PET-MAD relaxed them, and then, with every mass set to 25 u, melted the middle of the stack at 5000 K, held it at 3200 K for 4.5 ps, cooled it to 1400 K in 9 ps and then to 100 K, and relaxed it. r²SCAN at 500 eV (PAW, Γ point, dipole correction) then relaxed it for up to 12 steps, towards 0.12 eV/Å. Atoms tagged 0 stayed where the potentials put them, and those tagged 2 moved as one body. The undoped stacks' and crystalline oxides' values were calculated beforehand in the DFT code, with the same PAW files. A threshold shift is the vacuum step of a blank, which is the same stack with a layer of HfO₂, less this stack's.", "check_against_measurements": "This method missed its check: for six elements, differences between mean shifts were 0.32 V off, where 0.25 was allowed and predicting no change gives 0.44. That supports a large change's direction, and not its size. The other quantities are unchecked. Measured with Al alone, in other stacks: +40 mV for each 10¹⁴/cm² (Suarez-Segovia et al., IEEE Electron Device Letters), and +0.12 V for 0.56 nm of its oxide (Zheng et al., IEEE Transactions on Electron Devices, 2022). No measured shift was compared for Po.", "limits": "There is no silicon channel, gate metal or fixed charge, and the layer was put at the interface by hand. The potentials have no explicit long-range electrostatics. PET-MAD's energies favour large dipoles more than r²SCAN's do, so it probably exaggerates differences between layers. The slab's free faces can set its gap. The melt's height is fixed by an assumed volume for each oxide, which the added thickness mostly repeats.", "note": "This is one small glass. Its step scatters from glass to glass by 0.6 to 1.2 V, depending on the layer, so only the mean of many is a prediction. A state's shares are as the DFT code divides it among the atoms, and another division would give other shares.", "zero_of_the_shifts": "The blank only adds HfO₂ to HfO₂, which should shift nothing, yet its vacuum step lies 0.26 ± 0.05 V from that of the stack with no layer, for an unknown cause. So the zero of these shifts is unsure by about that much, and those from the blank were mostly more negative than the measured ones.", "threshold_shift_of_all_cells_V": {"mean": -0.368, "standard_error": 0.079, "cells": 126, "mean_from_the_stack_with_no_layer": -0.106}, "r2SCAN": {"vacuum_step_hafnia_less_silica_eV": -1.886, "slab_gap_eV": 3.114, "highest_filled_state_shares": {"Si": 0.02, "O": 0.96, "Hf": 0.01, "Al": 0.01, "Po": 0.0}, "lowest_empty_state_shares": {"Si": 0.02, "O": 0.46, "Hf": 0.01, "Al": 0.0, "Po": 0.51}, "threshold_shift_V": 0.053, "largest_force_left_eV_per_angstrom": 0.447, "dopants": {"Al": {"effective_coordination_number": 4.01, "oxygen_bond_angstrom": 1.771, "share_of_its_oxygens_on_Si": 0.55, "share_of_its_oxygens_on_Hf": 0.4}, "Po": {"effective_coordination_number": 3.63, "oxygen_bond_angstrom": 2.083, "share_of_its_oxygens_on_Si": 0.43, "share_of_its_oxygens_on_Hf": 0.43}}, "Si_O_Si_bridges": 39, "oxygens_on_one_Si": 18, "O_O_bonds": 0}, "structure_from_the_learned_potentials": {"cell_angstrom": [10.5, 10.5, 29.0], "elements": "Si O O O O Si O Si O O O O O O O O Si O O O O Si Si O Si Si Si Si O O O O O O O O O Si O O O Si Si O O O Si O Si Si Si Si O O Si O O O O O O O Si Si O O Si Si O Si O O Hf O O O Hf O O Hf O Hf Hf Hf O O O Hf Hf Hf O O O O O O O O O O O Hf O Hf Hf O O O Hf Hf O Hf O Hf O O O O O Hf Hf O O O O O Hf O O O O Hf Hf O Hf O O O O O O O Hf Hf Al Al O Po O O O O O Al O Al Po O O O O O Al Al O", "tags": "111110011001101000000000011101110111111111001001100110110110101100000001212111111121211212121212122122221121111111212222212221112212211122221222111111111111111111111", "positions_angstrom": [[1.979, 8.597, 12.948], [5.522, 1.69, 12.438], [0.73, 5.059, 12.363], [1.53, 7.498, 11.861], [4.112, 0.313, 10.298], [8.188, 0.898, 6.902], [1.486, 5.811, 5.253], [2.849, 0.103, 11.233], [10.289, 8.278, 15.325], [5.612, 6.841, 7.25], [10.018, 4.666, 8.512], [7.635, 2.984, 9.636], [1.559, 4.088, 18.218], [2.063, 1.444, 7.873], [8.71, 9.102, 10.464], [3.98, 1.221, 5.924], [5.26, 0.381, 6.495], [0.76, 6.857, 7.568], [5.217, 0.581, 8.096], [10.128, 4.132, 6.006], [8.543, 2.496, 7.229], [6.962, 6.324, 8.048], [1.515, 7.2, 6.162], [6.756, 0.891, 6.09], [4.861, 9.972, 9.204], [0.674, 6.292, 11.3], [8.911, 2.253, 10.454], [1.408, 8.015, 15.708], [9.312, 0.175, 5.928], [2.908, 1.365, 12.262], [9.684, 6.787, 11.051], [3.67, 3.328, 13.308], [3.102, 7.544, 6.376], [2.279, 7.789, 14.334], [4.207, 1.092, 14.76], [3.186, 9.31, 12.139], [6.231, 9.4, 9.817], [1.928, 2.659, 17.406], [1.603, 0.078, 10.183], [10.107, 1.531, 9.477], [6.492, 5.43, 9.303], [7.107, 1.542, 12.913], [1.259, 4.335, 5.966], [4.125, 8.691, 8.511], [1.45, 5.724, 9.925], [7.865, 5.227, 7.183], [2.407, 1.551, 6.243], [9.064, 8.623, 13.033], [9.909, 4.095, 12.747], [0.943, 5.465, 8.389], [9.067, 4.085, 7.261], [7.708, 9.168, 9.214], [7.502, 2.787, 13.873], [0.387, 9.993, 7.792], [8.66, 7.975, 11.641], [0.987, 2.534, 16.142], [1.448, 0.438, 5.547], [0.986, 9.804, 13.295], [4.89, 3.542, 10.07], [7.754, 7.709, 8.481], [9.613, 3.468, 11.271], [8.077, 10.421, 8.247], [6.493, 4.05, 10.154], [4.162, 1.688, 13.305], [0.643, 8.482, 5.61], [5.111, 9.277, 6.171], [0.287, 9.986, 6.169], [4.492, 8.036, 7.054], [2.027, 2.975, 5.509], [0.948, 0.635, 8.793], [1.867, 4.512, 7.47], [8.736, 5.069, 13.413], [8.52, 9.682, 22.208], [1.538, 6.694, 16.595], [4.639, 9.675, 23.695], [6.139, 9.915, 19.597], [10.333, 0.977, 19.637], [8.745, 2.974, 16.183], [9.103, 7.874, 17.967], [2.503, 6.043, 18.23], [6.124, 5.905, 19.7], [4.971, 7.825, 19.585], [0.685, 0.92, 23.306], [2.556, 9.892, 18.2], [7.405, 0.933, 21.925], [6.805, 4.373, 17.39], [8.103, 6.216, 16.162], [5.937, 0.928, 23.319], [7.665, 6.03, 18.31], [3.277, 6.166, 22.214], [6.211, 5.649, 14.112], [1.83, 9.668, 23.733], [4.142, 5.082, 17.831], [4.64, 6.17, 23.696], [0.844, 9.541, 19.372], [1.832, 6.165, 23.733], [8.87, 0.832, 18.134], [7.085, 6.182, 23.747], [1.835, 2.667, 23.732], [3.583, 6.139, 20.106], [4.69, 4.426, 21.731], [0.688, 7.919, 23.31], [4.686, 0.923, 21.734], [0.687, 4.418, 23.309], [7.438, 4.256, 15.332], [6.097, 2.585, 19.192], [4.642, 2.678, 23.688], [10.398, 2.988, 13.747], [7.889, 2.71, 18.122], [10.187, 7.875, 19.7], [7.28, 7.185, 11.823], [4.846, 1.009, 19.64], [0.889, 6.254, 19.546], [10.494, 4.318, 19.711], [9.932, 0.932, 21.722], [3.694, 2.687, 20.107], [9.937, 7.927, 21.726], [4.69, 7.918, 21.736], [9.89, 9.682, 23.68], [5.936, 4.428, 23.321], [8.523, 6.182, 22.214], [4.0, 5.612, 12.329], [7.408, 7.93, 21.929], [7.085, 2.679, 23.741], [7.082, 9.679, 23.738], [3.582, 9.762, 20.078], [4.872, 4.327, 19.492], [6.578, 1.313, 16.629], [2.159, 0.918, 21.918], [9.891, 6.176, 23.687], [8.769, 2.574, 20.028], [8.521, 2.682, 22.21], [3.276, 9.669, 22.216], [3.473, 7.943, 18.237], [7.672, 9.574, 18.375], [8.784, 6.326, 20.094], [9.934, 4.43, 21.725], [2.163, 7.917, 21.924], [7.407, 4.435, 21.93], [2.159, 4.418, 21.919], [0.768, 2.606, 20.204], [9.893, 2.678, 23.682], [5.938, 7.925, 23.323], [3.275, 2.67, 22.211], [9.958, 9.654, 14.066], [8.792, 7.816, 16.174], [1.852, 9.358, 16.445], [4.304, 5.005, 14.491], [9.438, 0.563, 15.019], [4.233, 0.491, 17.76], [7.806, 9.297, 16.256], [5.426, 3.523, 15.347], [6.524, 7.832, 18.238], [4.767, 1.724, 16.328], [8.836, 9.556, 20.071], [7.634, 0.385, 15.462], [3.324, 4.048, 11.283], [8.113, 1.368, 11.595], [7.098, 0.221, 13.83], [1.558, 1.254, 18.268], [6.709, 4.357, 11.683], [3.461, 2.734, 16.96], [7.23, 5.682, 12.621], [10.076, 2.228, 15.255], [9.085, 4.439, 18.347]]}, "structure_after_r2SCAN": {"cell_angstrom": [10.5, 10.5, 29.0], "elements": "Si O O O O Si O Si O O O O O O O O Si O O O O Si Si O Si Si Si Si O O O O O O O O O Si O O O Si Si O O O Si O Si Si Si Si O O Si O O O O O O O Si Si O O Si Si O Si O O Hf O O O Hf O O Hf O Hf Hf Hf O O O Hf Hf Hf O O O O O O O O O O O Hf O Hf Hf O O O Hf Hf O Hf O Hf O O O O O Hf Hf O O O O O Hf O O O O Hf Hf O Hf O O O O O O O Hf Hf Al Al O Po O O O O O Al O Al Po O O O O O Al Al O", "tags": "111110011001101000000000011101110111111111001001100110110110101100000001212111111121211212121212122122221121111111212222212221112212211122221222111111111111111111111", "positions_angstrom": [[2.6, 8.35, 12.686], [5.94, 1.346, 12.301], [0.908, 5.002, 12.325], [1.827, 7.302, 11.788], [4.059, 0.479, 10.132], [8.188, 0.898, 6.902], [1.486, 5.811, 5.253], [2.947, 0.027, 11.181], [11.16, 7.888, 15.069], [5.612, 6.841, 7.25], [10.018, 4.666, 8.512], [7.728, 3.027, 9.661], [2.442, 3.787, 17.918], [2.063, 1.444, 7.873], [8.69, 9.008, 10.505], [3.98, 1.221, 5.924], [5.26, 0.381, 6.495], [0.76, 6.857, 7.568], [5.217, 0.581, 8.096], [10.128, 4.132, 6.006], [8.543, 2.496, 7.229], [6.962, 6.324, 8.048], [1.515, 7.2, 6.162], [6.756, 0.891, 6.09], [4.861, 9.972, 9.204], [0.837, 6.204, 11.239], [9.036, 2.264, 10.346], [2.295, 7.676, 15.438], [9.312, 0.175, 5.928], [3.25, 1.065, 12.422], [9.854, 6.747, 11.009], [4.315, 2.938, 13.511], [3.102, 7.544, 6.376], [3.124, 7.649, 14.047], [4.907, 0.574, 14.657], [3.587, 9.078, 11.645], [6.229, 9.411, 9.846], [2.638, 2.34, 17.101], [1.592, 0.111, 10.24], [10.173, 1.584, 9.343], [6.554, 5.461, 9.35], [7.522, 1.286, 12.762], [1.259, 4.335, 5.966], [4.125, 8.691, 8.511], [1.543, 5.643, 9.874], [7.865, 5.227, 7.183], [2.407, 1.551, 6.243], [9.599, 8.511, 12.965], [10.163, 3.98, 12.654], [0.943, 5.465, 8.389], [9.067, 4.085, 7.261], [7.706, 9.16, 9.234], [7.997, 2.562, 13.64], [0.387, 9.993, 7.792], [8.866, 7.9, 11.684], [1.612, 2.272, 15.905], [1.448, 0.438, 5.547], [1.664, 9.598, 13.114], [5.027, 3.561, 10.234], [7.754, 7.709, 8.481], [9.782, 3.424, 11.195], [8.077, 10.421, 8.247], [6.601, 4.093, 10.222], [4.642, 1.3, 13.268], [0.643, 8.482, 5.61], [5.111, 9.277, 6.171], [0.287, 9.986, 6.169], [4.492, 8.036, 7.054], [2.027, 2.975, 5.509], [0.948, 0.635, 8.793], [1.867, 4.512, 7.47], [9.007, 4.914, 13.406], [9.52, 9.34, 21.96], [2.55, 6.319, 16.267], [5.64, 9.333, 23.446], [7.04, 9.564, 19.311], [11.287, 0.662, 19.399], [9.359, 2.588, 15.994], [10.048, 7.558, 17.702], [3.414, 5.769, 18.013], [7.043, 5.651, 19.532], [5.934, 7.535, 19.342], [1.686, 0.578, 23.057], [3.432, 9.543, 17.994], [8.405, 0.591, 21.677], [7.57, 4.057, 17.486], [8.946, 5.823, 16.03], [6.937, 0.586, 23.071], [8.595, 5.711, 18.141], [4.278, 5.824, 21.966], [6.578, 5.212, 14.441], [2.831, 9.326, 23.484], [5.022, 4.717, 17.429], [5.64, 5.827, 23.448], [1.786, 9.232, 19.197], [2.832, 5.823, 23.485], [9.826, 0.516, 17.92], [8.085, 5.839, 23.498], [2.835, 2.324, 23.484], [4.544, 5.755, 19.793], [5.69, 4.083, 21.483], [1.688, 7.576, 23.062], [5.686, 0.581, 21.485], [1.687, 4.076, 23.06], [8.119, 3.934, 15.158], [7.086, 2.178, 19.081], [5.643, 2.335, 23.44], [10.783, 2.876, 13.594], [8.809, 2.364, 17.979], [11.086, 7.586, 19.448], [7.534, 7.162, 12.182], [5.764, 0.68, 19.423], [1.819, 5.967, 19.268], [11.426, 4.003, 19.453], [10.933, 0.59, 21.473], [4.678, 2.404, 19.815], [10.937, 7.584, 21.478], [5.69, 7.575, 21.488], [10.89, 9.339, 23.431], [6.937, 4.086, 23.073], [9.523, 5.839, 21.966], [4.281, 5.43, 12.706], [8.408, 7.587, 21.68], [8.086, 2.337, 23.493], [8.083, 9.337, 23.49], [4.519, 9.421, 19.837], [5.923, 4.002, 19.168], [7.42, 0.657, 16.584], [3.159, 0.576, 21.669], [10.891, 5.834, 23.439], [9.763, 2.261, 19.813], [9.521, 2.34, 21.962], [4.276, 9.327, 21.967], [4.407, 7.626, 17.995], [8.567, 9.296, 18.058], [9.766, 5.969, 19.85], [10.935, 4.088, 21.477], [3.164, 7.574, 21.676], [8.408, 4.093, 21.682], [3.16, 4.075, 21.671], [1.737, 2.296, 19.916], [10.893, 2.336, 23.433], [6.939, 7.583, 23.075], [4.276, 2.327, 21.962], [10.693, 9.346, 13.932], [9.673, 7.399, 15.934], [2.666, 8.969, 16.296], [4.837, 4.248, 15.185], [10.129, 0.273, 14.8], [5.017, 0.265, 17.569], [8.703, 8.871, 15.958], [6.294, 2.9, 15.547], [7.471, 7.507, 18.0], [5.616, 1.254, 16.129], [9.736, 9.204, 19.802], [8.365, -0.047, 15.221], [3.643, 3.94, 11.696], [8.421, 1.194, 11.396], [7.638, -0.019, 13.683], [2.406, 0.923, 17.945], [6.904, 4.394, 11.739], [4.132, 2.405, 16.466], [7.363, 5.594, 12.834], [10.702, 1.941, 15.027], [10.015, 4.078, 18.079]]}, "run_times": ["melt and quench of 2 cells with the learned potential PET-MAD, 64 runs (165 atoms): 3,810 to 7,407 s each on 4 vCPUs (AMD EPYC).", "r²SCAN relaxation, 127 runs (165 atoms): 298 to 1,766 s each on 16 vCPUs (AMD EPYC, Intel Xeon).", "HSE06 single point, 4 runs (165 atoms): 636 to 881 s each on 16 vCPUs (AMD EPYC, Intel Xeon)."]}